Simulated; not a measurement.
{"formula": "Ba4In6O13", "space_group": "Iba2", "property": "shifts of the vibrations at Γ with pressure", "method": {"name": "harmonic modes at Γ, from force constants by perturbation theory in r²SCAN, in cells with 2% less and more volume, with the shape and atoms relaxed", "program": "The DFT code, with our own scripts for the modes and their slopes", "known_error": "In our tests on 14 insulators without moments, half of 62 measured slopes, all under 10 cm⁻¹ per GPa, were met within 0.4, and nine in ten within 1.1."}, "notes": ["A Grüneisen parameter is −d ln ν/d ln V, and a slope is that times the frequency over the bulk modulus, both at zero pressure and 0 K.", "In our tests, two codes' Grüneisen parameters differed by up to 0.15 for lines above 170 cm⁻¹, and mostly by up to 0.4 for those from 90 to 150, and none under 90 was compared. For a line near 90 cm⁻¹ that pressure softens fast, they were −5.9 and −4.4.", "Polar modes are taken at their transverse frequencies.", "The remaining notes are on the crystal's structure and ground state.", "The gap of an oxide of Zn, Cd, In or tetravalent Sn in r²SCAN is often half the real one."], "values": {"highest_mode_slope_cm-1_per_GPa": 10.4, "highest_mode_gruneisen_parameter": 1.63, "least_gruneisen_parameter_of_modes_from_50_cm-1": 0.2, "modes": [{"frequency_cm-1": 53, "symmetry": "A1", "allowed_in": "Raman and infrared", "gruneisen_parameter": 4.7, "slope_cm-1_per_GPa": 2.2, "kinetic_energy_and_motion": "Ba 65%, In 29%"}, {"frequency_cm-1": 54, "symmetry": "B1", "allowed_in": "Raman and infrared", "gruneisen_parameter": 3.2, "slope_cm-1_per_GPa": 1.5, "kinetic_energy_and_motion": "Ba 50%, In 41%"}, {"frequency_cm-1": 61, "symmetry": "A1", "allowed_in": "Raman and infrared", "gruneisen_parameter": 0.2, "slope_cm-1_per_GPa": 0.1, "kinetic_energy_and_motion": "In 71%, O 18%"}, {"frequency_cm-1": 65, "symmetry": "B2", "allowed_in": "Raman and infrared", "gruneisen_parameter": 3.3, "slope_cm-1_per_GPa": 1.9, "kinetic_energy_and_motion": "In 40%, Ba 31%, O 30%"}, {"frequency_cm-1": 67, "symmetry": "B1", "allowed_in": "Raman and infrared", "gruneisen_parameter": 2.1, "slope_cm-1_per_GPa": 1.2, "kinetic_energy_and_motion": "In 48%, Ba 44%"}, {"frequency_cm-1": 69, "symmetry": "A1", "allowed_in": "Raman and infrared", "gruneisen_parameter": 1.3, "slope_cm-1_per_GPa": 0.8, "kinetic_energy_and_motion": "In 55%, Ba 32%"}, {"frequency_cm-1": 71, "symmetry": "B1", "allowed_in": "Raman and infrared", "gruneisen_parameter": 1.3, "slope_cm-1_per_GPa": 0.8, "kinetic_energy_and_motion": "In 67%, Ba 19%"}, {"frequency_cm-1": 73, "symmetry": "A2", "allowed_in": "Raman", "gruneisen_parameter": 2.8, "slope_cm-1_per_GPa": 1.8, "kinetic_energy_and_motion": "Ba 95%"}, {"frequency_cm-1": 77, "symmetry": "B2", "allowed_in": "Raman and infrared", "gruneisen_parameter": 2.7, "slope_cm-1_per_GPa": 1.8, "kinetic_energy_and_motion": "Ba 84%"}, {"frequency_cm-1": 78, "symmetry": "A2", "allowed_in": "Raman", "gruneisen_parameter": 2.5, "slope_cm-1_per_GPa": 1.7, "kinetic_energy_and_motion": "Ba 81%"}, {"frequency_cm-1": 81, "symmetry": "A1", "allowed_in": "Raman and infrared", "gruneisen_parameter": 2.1, "slope_cm-1_per_GPa": 1.5, "kinetic_energy_and_motion": "Ba 68%, In 20%"}, {"frequency_cm-1": 83, "symmetry": "A2", "allowed_in": "Raman", "gruneisen_parameter": 2.5, "slope_cm-1_per_GPa": 1.8, "kinetic_energy_and_motion": "Ba 43%, In 42%"}, {"frequency_cm-1": 85, "symmetry": "B2", "allowed_in": "Raman and infrared", "gruneisen_parameter": 1.6, "slope_cm-1_per_GPa": 1.2, "kinetic_energy_and_motion": "Ba 78%, In 19%"}, {"frequency_cm-1": 86, "symmetry": "B1", "allowed_in": "Raman and infrared", "gruneisen_parameter": 0.8, "slope_cm-1_per_GPa": 0.6, "kinetic_energy_and_motion": "Ba 47%, In 45%"}, {"frequency_cm-1": 88, "symmetry": "B2", "allowed_in": "Raman and infrared", "gruneisen_parameter": 2.6, "slope_cm-1_per_GPa": 2.0, "kinetic_energy_and_motion": "Ba 54%, In 31%"}, {"frequency_cm-1": 91, "symmetry": "A1", "allowed_in": "Raman and infrared", "gruneisen_parameter": 3.2, "slope_cm-1_per_GPa": 2.6, "kinetic_energy_and_motion": "Ba 70%, In 16%"}, {"frequency_cm-1": 92, "symmetry": "B2", "allowed_in": "Raman and infrared", "gruneisen_parameter": 2.1, "slope_cm-1_per_GPa": 1.7, "kinetic_energy_and_motion": "In 56%, Ba 33%"}, {"frequency_cm-1": 92, "symmetry": "A2", "allowed_in": "Raman", "gruneisen_parameter": 2.0, "slope_cm-1_per_GPa": 1.6, "kinetic_energy_and_motion": "Ba 93%"}, {"frequency_cm-1": 92, "symmetry": "B1", "allowed_in": "Raman and infrared", "gruneisen_parameter": 1.4, "slope_cm-1_per_GPa": 1.1, "kinetic_energy_and_motion": "Ba 64%, In 30%"}, {"frequency_cm-1": 95, "symmetry": "B1", "allowed_in": "Raman and infrared", "gruneisen_parameter": 3.5, "slope_cm-1_per_GPa": 3.0, "kinetic_energy_and_motion": "Ba 64%, In 24%"}, {"frequency_cm-1": 100, "symmetry": "A1", "allowed_in": "Raman and infrared", "gruneisen_parameter": 2.1, "slope_cm-1_per_GPa": 1.8, "kinetic_energy_and_motion": "Ba 60%, In 28%"}, {"frequency_cm-1": 101, "symmetry": "B2", "allowed_in": "Raman and infrared", "gruneisen_parameter": 0.9, "slope_cm-1_per_GPa": 0.8, "kinetic_energy_and_motion": "Ba 51%, In 41%"}, {"frequency_cm-1": 105, "symmetry": "A2", "allowed_in": "Raman", "gruneisen_parameter": 2.4, "slope_cm-1_per_GPa": 2.2, "kinetic_energy_and_motion": "Ba 82%"}, {"frequency_cm-1": 106, "symmetry": "B2", "allowed_in": "Raman and infrared", "gruneisen_parameter": 2.0, "slope_cm-1_per_GPa": 1.8, "kinetic_energy_and_motion": "Ba 41%, In 37%, O 22%"}, {"frequency_cm-1": 109, "symmetry": "A2", "allowed_in": "Raman", "gruneisen_parameter": 1.1, "slope_cm-1_per_GPa": 1.1, "kinetic_energy_and_motion": "In 56%, Ba 40%"}, {"frequency_cm-1": 114, "symmetry": "B1", "allowed_in": "Raman and infrared", "gruneisen_parameter": 2.1, "slope_cm-1_per_GPa": 2.1, "kinetic_energy_and_motion": "Ba 58%, In 28%"}, {"frequency_cm-1": 115, "symmetry": "A1", "allowed_in": "Raman and infrared", "gruneisen_parameter": 1.6, "slope_cm-1_per_GPa": 1.6, "kinetic_energy_and_motion": "O 56%, Ba 35%"}, {"frequency_cm-1": 116, "symmetry": "A2", "allowed_in": "Raman", "gruneisen_parameter": 2.1, "slope_cm-1_per_GPa": 2.2, "kinetic_energy_and_motion": "Ba 56%, In 40%"}, {"frequency_cm-1": 116, "symmetry": "B1", "allowed_in": "Raman and infrared", "gruneisen_parameter": 1.4, "slope_cm-1_per_GPa": 1.4, "kinetic_energy_and_motion": "Ba 49%, In 37%"}, {"frequency_cm-1": 116, "symmetry": "B2", "allowed_in": "Raman and infrared", "gruneisen_parameter": 2.2, "slope_cm-1_per_GPa": 2.3, "kinetic_energy_and_motion": "Ba 55%, In 36%"}, {"frequency_cm-1": 120, "symmetry": "A2", "allowed_in": "Raman", "gruneisen_parameter": 1.3, "slope_cm-1_per_GPa": 1.4, "kinetic_energy_and_motion": "In 72%, Ba 23%"}, {"frequency_cm-1": 121, "symmetry": "A1", "allowed_in": "Raman and infrared", "gruneisen_parameter": 1.6, "slope_cm-1_per_GPa": 1.7, "kinetic_energy_and_motion": "Ba 39%, In 37%, O 24%"}, {"frequency_cm-1": 124, "symmetry": "B2", "allowed_in": "Raman and infrared", "gruneisen_parameter": 1.5, "slope_cm-1_per_GPa": 1.6, "kinetic_energy_and_motion": "In 70%, Ba 24%"}, {"frequency_cm-1": 124, "symmetry": "B1", "allowed_in": "Raman and infrared", "gruneisen_parameter": 1.5, "slope_cm-1_per_GPa": 1.6, "kinetic_energy_and_motion": "Ba 72%, In 18%"}, {"frequency_cm-1": 132, "symmetry": "B1", "allowed_in": "Raman and infrared", "gruneisen_parameter": 1.6, "slope_cm-1_per_GPa": 1.8, "kinetic_energy_and_motion": "In 52%, Ba 33%, O 15%"}, {"frequency_cm-1": 133, "symmetry": "B1", "allowed_in": "Raman and infrared", "gruneisen_parameter": 1.9, "slope_cm-1_per_GPa": 2.2, "kinetic_energy_and_motion": "In 61%, O 20%, Ba 20%"}, {"frequency_cm-1": 134, "symmetry": "A2", "allowed_in": "Raman", "gruneisen_parameter": 1.3, "slope_cm-1_per_GPa": 1.6, "kinetic_energy_and_motion": "In 78%"}, {"frequency_cm-1": 136, "symmetry": "A1", "allowed_in": "Raman and infrared", "gruneisen_parameter": 2.0, "slope_cm-1_per_GPa": 2.4, "kinetic_energy_and_motion": "Ba 40%, In 37%, O 23%"}, {"frequency_cm-1": 137, "symmetry": "B2", "allowed_in": "Raman and infrared", "gruneisen_parameter": 1.1, "slope_cm-1_per_GPa": 1.3, "kinetic_energy_and_motion": "In 73%, Ba 17%"}, {"frequency_cm-1": 141, "symmetry": "A1", "allowed_in": "Raman and infrared", "gruneisen_parameter": 1.7, "slope_cm-1_per_GPa": 2.1, "kinetic_energy_and_motion": "In 45%, Ba 37%, O 17%"}, {"frequency_cm-1": 146, "symmetry": "A1", "allowed_in": "Raman and infrared", "gruneisen_parameter": 1.8, "slope_cm-1_per_GPa": 2.2, "kinetic_energy_and_motion": "Ba 55%, In 31%"}, {"frequency_cm-1": 148, "symmetry": "A2", "allowed_in": "Raman", "gruneisen_parameter": 1.4, "slope_cm-1_per_GPa": 1.9, "kinetic_energy_and_motion": "In 49%, O 33%, Ba 18%"}, {"frequency_cm-1": 150, "symmetry": "B1", "allowed_in": "Raman and infrared", "gruneisen_parameter": 1.2, "slope_cm-1_per_GPa": 1.6, "kinetic_energy_and_motion": "O 81%"}, {"frequency_cm-1": 152, "symmetry": "B2", "allowed_in": "Raman and infrared", "gruneisen_parameter": 1.8, "slope_cm-1_per_GPa": 2.4, "kinetic_energy_and_motion": "In 40%, O 33%, Ba 27%"}, {"frequency_cm-1": 153, "symmetry": "A2", "allowed_in": "Raman", "gruneisen_parameter": 1.5, "slope_cm-1_per_GPa": 2.0, "kinetic_energy_and_motion": "O 61%, In 29%"}, {"frequency_cm-1": 155, "symmetry": "B1", "allowed_in": "Raman and infrared", "gruneisen_parameter": 1.1, "slope_cm-1_per_GPa": 1.6, "kinetic_energy_and_motion": "In 70%, O 21%"}, {"frequency_cm-1": 159, "symmetry": "A1", "allowed_in": "Raman and infrared", "gruneisen_parameter": 1.1, "slope_cm-1_per_GPa": 1.6, "kinetic_energy_and_motion": "O 56%, In 35%"}, {"frequency_cm-1": 162, "symmetry": "B2", "allowed_in": "Raman and infrared", "gruneisen_parameter": 2.6, "slope_cm-1_per_GPa": 3.7, "kinetic_energy_and_motion": "O 67%, In 23%"}, {"frequency_cm-1": 165, "symmetry": "A2", "allowed_in": "Raman", "gruneisen_parameter": 1.5, "slope_cm-1_per_GPa": 2.1, "kinetic_energy_and_motion": "O 55%, In 39%"}, {"frequency_cm-1": 166, "symmetry": "B2", "allowed_in": "Raman and infrared", "gruneisen_parameter": 1.0, "slope_cm-1_per_GPa": 1.4, "kinetic_energy_and_motion": "In 45%, O 40%, Ba 16%"}, {"frequency_cm-1": 168, "symmetry": "A1", "allowed_in": "Raman and infrared", "gruneisen_parameter": 1.8, "slope_cm-1_per_GPa": 2.6, "kinetic_energy_and_motion": "O 48%, In 46%"}, {"frequency_cm-1": 173, "symmetry": "B2", "allowed_in": "Raman and infrared", "gruneisen_parameter": 1.67, "slope_cm-1_per_GPa": 2.5, "kinetic_energy_and_motion": "In 59%, O 37%"}, {"frequency_cm-1": 174, "symmetry": "A2", "allowed_in": "Raman", "gruneisen_parameter": 0.64, "slope_cm-1_per_GPa": 1.0, "kinetic_energy_and_motion": "O 61%, In 37%"}, {"frequency_cm-1": 176, "symmetry": "B1", "allowed_in": "Raman and infrared", "gruneisen_parameter": 0.66, "slope_cm-1_per_GPa": 1.0, "kinetic_energy_and_motion": "O 74%, In 23%"}, {"frequency_cm-1": 178, "symmetry": "A2", "allowed_in": "Raman", "gruneisen_parameter": 1.58, "slope_cm-1_per_GPa": 2.5, "kinetic_energy_and_motion": "In 51%, O 43%"}, {"frequency_cm-1": 178, "symmetry": "A1", "allowed_in": "Raman and infrared", "gruneisen_parameter": 1.0, "slope_cm-1_per_GPa": 1.6, "kinetic_energy_and_motion": "O 72%, In 24%"}, {"frequency_cm-1": 181, "symmetry": "B1", "allowed_in": "Raman and infrared", "gruneisen_parameter": 1.21, "slope_cm-1_per_GPa": 1.9, "kinetic_energy_and_motion": "O 72%, In 24%"}, {"frequency_cm-1": 183, "symmetry": "A1", "allowed_in": "Raman and infrared", "gruneisen_parameter": 1.07, "slope_cm-1_per_GPa": 1.7, "kinetic_energy_and_motion": "In 60%, O 30%"}, {"frequency_cm-1": 185, "symmetry": "B2", "allowed_in": "Raman and infrared", "gruneisen_parameter": 1.56, "slope_cm-1_per_GPa": 2.5, "kinetic_energy_and_motion": "O 81%"}, {"frequency_cm-1": 185, "symmetry": "B1", "allowed_in": "Raman and infrared", "gruneisen_parameter": 1.33, "slope_cm-1_per_GPa": 2.2, "kinetic_energy_and_motion": "In 63%, O 32%"}, {"frequency_cm-1": 187, "symmetry": "A2", "allowed_in": "Raman", "gruneisen_parameter": 1.32, "slope_cm-1_per_GPa": 2.2, "kinetic_energy_and_motion": "In 69%, O 28%"}, {"frequency_cm-1": 191, "symmetry": "B1", "allowed_in": "Raman and infrared", "gruneisen_parameter": 0.97, "slope_cm-1_per_GPa": 1.6, "kinetic_energy_and_motion": "O 81%, In 17%"}, {"frequency_cm-1": 192, "symmetry": "A2", "allowed_in": "Raman", "gruneisen_parameter": 1.23, "slope_cm-1_per_GPa": 2.1, "kinetic_energy_and_motion": "O 59%, In 30%"}, {"frequency_cm-1": 196, "symmetry": "B2", "allowed_in": "Raman and infrared", "gruneisen_parameter": 1.29, "slope_cm-1_per_GPa": 2.2, "kinetic_energy_and_motion": "O 82%, In 17%"}, {"frequency_cm-1": 197, "symmetry": "A1", "allowed_in": "Raman and infrared", "gruneisen_parameter": 1.21, "slope_cm-1_per_GPa": 2.1, "kinetic_energy_and_motion": "O 70%, In 29%"}, {"frequency_cm-1": 198, "symmetry": "B2", "allowed_in": "Raman and infrared", "gruneisen_parameter": 1.18, "slope_cm-1_per_GPa": 2.0, "kinetic_energy_and_motion": "O 44%, In 42%"}, {"frequency_cm-1": 199, "symmetry": "A1", "allowed_in": "Raman and infrared", "gruneisen_parameter": 1.04, "slope_cm-1_per_GPa": 1.8, "kinetic_energy_and_motion": "O 59%, In 37%"}, {"frequency_cm-1": 205, "symmetry": "A2", "allowed_in": "Raman", "gruneisen_parameter": 0.82, "slope_cm-1_per_GPa": 1.5, "kinetic_energy_and_motion": "O 68%, In 30%"}, {"frequency_cm-1": 206, "symmetry": "A1", "allowed_in": "Raman and infrared", "gruneisen_parameter": 0.94, "slope_cm-1_per_GPa": 1.7, "kinetic_energy_and_motion": "In 50%, O 48%"}, {"frequency_cm-1": 214, "symmetry": "A2", "allowed_in": "Raman", "gruneisen_parameter": 0.87, "slope_cm-1_per_GPa": 1.6, "kinetic_energy_and_motion": "O 78%, In 18%"}, {"frequency_cm-1": 219, "symmetry": "B1", "allowed_in": "Raman and infrared", "gruneisen_parameter": 0.99, "slope_cm-1_per_GPa": 1.9, "kinetic_energy_and_motion": "O 80%, In 20%"}, {"frequency_cm-1": 220, "symmetry": "A2", "allowed_in": "Raman", "gruneisen_parameter": 0.93, "slope_cm-1_per_GPa": 1.8, "kinetic_energy_and_motion": "In 79%, O 19%"}, {"frequency_cm-1": 227, "symmetry": "B1", "allowed_in": "Raman and infrared", "gruneisen_parameter": 0.69, "slope_cm-1_per_GPa": 1.4, "kinetic_energy_and_motion": "O 88%"}, {"frequency_cm-1": 228, "symmetry": "B2", "allowed_in": "Raman and infrared", "gruneisen_parameter": 0.92, "slope_cm-1_per_GPa": 1.8, "kinetic_energy_and_motion": "In 53%, O 43%"}, {"frequency_cm-1": 231, "symmetry": "B2", "allowed_in": "Raman and infrared", "gruneisen_parameter": 1.08, "slope_cm-1_per_GPa": 2.2, "kinetic_energy_and_motion": "O 61%, In 37%"}, {"frequency_cm-1": 231, "symmetry": "A2", "allowed_in": "Raman", "gruneisen_parameter": 1.02, "slope_cm-1_per_GPa": 2.1, "kinetic_energy_and_motion": "O 67%, In 31%"}, {"frequency_cm-1": 235, "symmetry": "A1", "allowed_in": "Raman and infrared", "gruneisen_parameter": 0.81, "slope_cm-1_per_GPa": 1.7, "kinetic_energy_and_motion": "O 68%, In 32%"}, {"frequency_cm-1": 238, "symmetry": "A1", "allowed_in": "Raman and infrared", "gruneisen_parameter": 0.68, "slope_cm-1_per_GPa": 1.4, "kinetic_energy_and_motion": "O 84%"}, {"frequency_cm-1": 241, "symmetry": "A2", "allowed_in": "Raman", "gruneisen_parameter": 0.81, "slope_cm-1_per_GPa": 1.7, "kinetic_energy_and_motion": "In 49%, O 48%"}, {"frequency_cm-1": 242, "symmetry": "B2", "allowed_in": "Raman and infrared", "gruneisen_parameter": 1.02, "slope_cm-1_per_GPa": 2.1, "kinetic_energy_and_motion": "O 68%, In 31%"}, {"frequency_cm-1": 249, "symmetry": "B1", "allowed_in": "Raman and infrared", "gruneisen_parameter": 0.74, "slope_cm-1_per_GPa": 1.6, "kinetic_energy_and_motion": "O 94%"}, {"frequency_cm-1": 254, "symmetry": "B1", "allowed_in": "Raman and infrared", "gruneisen_parameter": 1.0, "slope_cm-1_per_GPa": 2.2, "kinetic_energy_and_motion": "O 88%"}, {"frequency_cm-1": 257, "symmetry": "A1", "allowed_in": "Raman and infrared", "gruneisen_parameter": 1.19, "slope_cm-1_per_GPa": 2.7, "kinetic_energy_and_motion": "O 95%"}, {"frequency_cm-1": 259, "symmetry": "B2", "allowed_in": "Raman and infrared", "gruneisen_parameter": 0.95, "slope_cm-1_per_GPa": 2.2, "kinetic_energy_and_motion": "O 93%"}, {"frequency_cm-1": 263, "symmetry": "A2", "allowed_in": "Raman", "gruneisen_parameter": 0.98, "slope_cm-1_per_GPa": 2.2, "kinetic_energy_and_motion": "O 92%"}, {"frequency_cm-1": 272, "symmetry": "B1", "allowed_in": "Raman and infrared", "gruneisen_parameter": 1.17, "slope_cm-1_per_GPa": 2.8, "kinetic_energy_and_motion": "In 75%, O 19%"}, {"frequency_cm-1": 273, "symmetry": "A1", "allowed_in": "Raman and infrared", "gruneisen_parameter": 1.16, "slope_cm-1_per_GPa": 2.8, "kinetic_energy_and_motion": "In 73%, O 20%"}, {"frequency_cm-1": 274, "symmetry": "B1", "allowed_in": "Raman and infrared", "gruneisen_parameter": 1.52, "slope_cm-1_per_GPa": 3.6, "kinetic_energy_and_motion": "O 86%"}, {"frequency_cm-1": 275, "symmetry": "A2", "allowed_in": "Raman", "gruneisen_parameter": 0.5, "slope_cm-1_per_GPa": 1.2, "kinetic_energy_and_motion": "O 85%"}, {"frequency_cm-1": 276, "symmetry": "B2", "allowed_in": "Raman and infrared", "gruneisen_parameter": 0.71, "slope_cm-1_per_GPa": 1.7, "kinetic_energy_and_motion": "O 91%"}, {"frequency_cm-1": 284, "symmetry": "B2", "allowed_in": "Raman and infrared", "gruneisen_parameter": 0.87, "slope_cm-1_per_GPa": 2.2, "kinetic_energy_and_motion": "O 89%"}, {"frequency_cm-1": 298, "symmetry": "A1", "allowed_in": "Raman and infrared", "gruneisen_parameter": 1.25, "slope_cm-1_per_GPa": 3.3, "kinetic_energy_and_motion": "O 93%"}, {"frequency_cm-1": 316, "symmetry": "A1", "allowed_in": "Raman and infrared", "gruneisen_parameter": 1.49, "slope_cm-1_per_GPa": 4.1, "kinetic_energy_and_motion": "O 85%, In 15%; stretches In–O"}, {"frequency_cm-1": 324, "symmetry": "B1", "allowed_in": "Raman and infrared", "gruneisen_parameter": 0.99, "slope_cm-1_per_GPa": 2.8, "kinetic_energy_and_motion": "O 94%"}, {"frequency_cm-1": 331, "symmetry": "A2", "allowed_in": "Raman", "gruneisen_parameter": 1.13, "slope_cm-1_per_GPa": 3.3, "kinetic_energy_and_motion": "O 97%; stretches In–O"}, {"frequency_cm-1": 336, "symmetry": "A1", "allowed_in": "Raman and infrared", "gruneisen_parameter": 0.85, "slope_cm-1_per_GPa": 2.5, "kinetic_energy_and_motion": "O 91%; stretches In–O"}, {"frequency_cm-1": 345, "symmetry": "B2", "allowed_in": "Raman and infrared", "gruneisen_parameter": 0.83, "slope_cm-1_per_GPa": 2.5, "kinetic_energy_and_motion": "O 96%"}, {"frequency_cm-1": 352, "symmetry": "B1", "allowed_in": "Raman and infrared", "gruneisen_parameter": 1.7, "slope_cm-1_per_GPa": 5.2, "kinetic_energy_and_motion": "O 91%; stretches In–O"}, {"frequency_cm-1": 357, "symmetry": "B2", "allowed_in": "Raman and infrared", "gruneisen_parameter": 1.14, "slope_cm-1_per_GPa": 3.6, "kinetic_energy_and_motion": "O 95%"}, {"frequency_cm-1": 363, "symmetry": "A2", "allowed_in": "Raman", "gruneisen_parameter": 0.96, "slope_cm-1_per_GPa": 3.0, "kinetic_energy_and_motion": "O 95%"}, {"frequency_cm-1": 363, "symmetry": "A1", "allowed_in": "Raman and infrared", "gruneisen_parameter": 1.18, "slope_cm-1_per_GPa": 3.8, "kinetic_energy_and_motion": "O 92%; stretches In–O"}, {"frequency_cm-1": 377, "symmetry": "B2", "allowed_in": "Raman and infrared", "gruneisen_parameter": 1.48, "slope_cm-1_per_GPa": 4.9, "kinetic_energy_and_motion": "O 95%; stretches In–O"}, {"frequency_cm-1": 381, "symmetry": "B1", "allowed_in": "Raman and infrared", "gruneisen_parameter": 1.08, "slope_cm-1_per_GPa": 3.6, "kinetic_energy_and_motion": "O 99%"}, {"frequency_cm-1": 392, "symmetry": "B2", "allowed_in": "Raman and infrared", "gruneisen_parameter": 1.25, "slope_cm-1_per_GPa": 4.3, "kinetic_energy_and_motion": "O 97%; stretches In–O"}, {"frequency_cm-1": 403, "symmetry": "B1", "allowed_in": "Raman and infrared", "gruneisen_parameter": 1.33, "slope_cm-1_per_GPa": 4.7, "kinetic_energy_and_motion": "O 98%; stretches In–O"}, {"frequency_cm-1": 416, "symmetry": "A2", "allowed_in": "Raman", "gruneisen_parameter": 0.98, "slope_cm-1_per_GPa": 3.6, "kinetic_energy_and_motion": "O 98%; stretches In–O"}, {"frequency_cm-1": 416, "symmetry": "A1", "allowed_in": "Raman and infrared", "gruneisen_parameter": 1.35, "slope_cm-1_per_GPa": 4.9, "kinetic_energy_and_motion": "O 96%; stretches In–O"}, {"frequency_cm-1": 444, "symmetry": "B1", "allowed_in": "Raman and infrared", "gruneisen_parameter": 1.07, "slope_cm-1_per_GPa": 4.1, "kinetic_energy_and_motion": "O 94%; stretches In–O"}, {"frequency_cm-1": 460, "symmetry": "A2", "allowed_in": "Raman", "gruneisen_parameter": 1.5, "slope_cm-1_per_GPa": 6.1, "kinetic_energy_and_motion": "O 96%; stretches In–O"}, {"frequency_cm-1": 461, "symmetry": "A1", "allowed_in": "Raman and infrared", "gruneisen_parameter": 3.31, "slope_cm-1_per_GPa": 13.4, "kinetic_energy_and_motion": "O 100%; stretches In–O"}, {"frequency_cm-1": 473, "symmetry": "A2", "allowed_in": "Raman", "gruneisen_parameter": 1.22, "slope_cm-1_per_GPa": 5.1, "kinetic_energy_and_motion": "O 96%; stretches In–O"}, {"frequency_cm-1": 481, "symmetry": "B1", "allowed_in": "Raman and infrared", "gruneisen_parameter": 1.28, "slope_cm-1_per_GPa": 5.4, "kinetic_energy_and_motion": "O 93%; stretches In–O"}, {"frequency_cm-1": 488, "symmetry": "B2", "allowed_in": "Raman and infrared", "gruneisen_parameter": 1.08, "slope_cm-1_per_GPa": 4.6, "kinetic_energy_and_motion": "O 91%; stretches In–O"}, {"frequency_cm-1": 506, "symmetry": "B2", "allowed_in": "Raman and infrared", "gruneisen_parameter": 0.99, "slope_cm-1_per_GPa": 4.4, "kinetic_energy_and_motion": "O 90%; stretches In–O"}, {"frequency_cm-1": 510, "symmetry": "A1", "allowed_in": "Raman and infrared", "gruneisen_parameter": 1.21, "slope_cm-1_per_GPa": 5.4, "kinetic_energy_and_motion": "O 94%; stretches In–O"}, {"frequency_cm-1": 522, "symmetry": "A2", "allowed_in": "Raman", "gruneisen_parameter": 1.27, "slope_cm-1_per_GPa": 5.8, "kinetic_energy_and_motion": "O 93%; stretches In–O"}, {"frequency_cm-1": 526, "symmetry": "B1", "allowed_in": "Raman and infrared", "gruneisen_parameter": 1.7, "slope_cm-1_per_GPa": 7.8, "kinetic_energy_and_motion": "O 91%; stretches In–O"}, {"frequency_cm-1": 530, "symmetry": "B2", "allowed_in": "Raman and infrared", "gruneisen_parameter": 1.45, "slope_cm-1_per_GPa": 6.7, "kinetic_energy_and_motion": "O 95%; stretches In–O"}, {"frequency_cm-1": 537, "symmetry": "A2", "allowed_in": "Raman", "gruneisen_parameter": 1.42, "slope_cm-1_per_GPa": 6.7, "kinetic_energy_and_motion": "O 92%; stretches In–O"}, {"frequency_cm-1": 544, "symmetry": "A1", "allowed_in": "Raman and infrared", "gruneisen_parameter": 1.26, "slope_cm-1_per_GPa": 6.0, "kinetic_energy_and_motion": "O 95%; stretches In–O"}, {"frequency_cm-1": 550, "symmetry": "B2", "allowed_in": "Raman and infrared", "gruneisen_parameter": 1.6, "slope_cm-1_per_GPa": 7.7, "kinetic_energy_and_motion": "O 94%; stretches In–O"}, {"frequency_cm-1": 552, "symmetry": "A2", "allowed_in": "Raman", "gruneisen_parameter": 1.48, "slope_cm-1_per_GPa": 7.2, "kinetic_energy_and_motion": "O 98%; stretches In–O"}, {"frequency_cm-1": 566, "symmetry": "A2", "allowed_in": "Raman", "gruneisen_parameter": 2.44, "slope_cm-1_per_GPa": 12.1, "kinetic_energy_and_motion": "O 95%; stretches In–O"}, {"frequency_cm-1": 574, "symmetry": "B1", "allowed_in": "Raman and infrared", "gruneisen_parameter": 1.47, "slope_cm-1_per_GPa": 7.4, "kinetic_energy_and_motion": "O 94%; stretches In–O"}, {"frequency_cm-1": 578, "symmetry": "B2", "allowed_in": "Raman and infrared", "gruneisen_parameter": 1.32, "slope_cm-1_per_GPa": 6.7, "kinetic_energy_and_motion": "O 98%; stretches In–O"}, {"frequency_cm-1": 578, "symmetry": "A2", "allowed_in": "Raman", "gruneisen_parameter": 1.25, "slope_cm-1_per_GPa": 6.3, "kinetic_energy_and_motion": "O 98%; stretches In–O"}, {"frequency_cm-1": 588, "symmetry": "B2", "allowed_in": "Raman and infrared", "gruneisen_parameter": 2.27, "slope_cm-1_per_GPa": 11.7, "kinetic_energy_and_motion": "O 95%; stretches In–O"}, {"frequency_cm-1": 594, "symmetry": "A1", "allowed_in": "Raman and infrared", "gruneisen_parameter": 1.31, "slope_cm-1_per_GPa": 6.8, "kinetic_energy_and_motion": "O 94%; stretches In–O"}, {"frequency_cm-1": 595, "symmetry": "B1", "allowed_in": "Raman and infrared", "gruneisen_parameter": 1.01, "slope_cm-1_per_GPa": 5.3, "kinetic_energy_and_motion": "O 99%; stretches In–O"}, {"frequency_cm-1": 616, "symmetry": "A1", "allowed_in": "Raman and infrared", "gruneisen_parameter": 1.32, "slope_cm-1_per_GPa": 7.2, "kinetic_energy_and_motion": "O 93%; stretches In–O"}, {"frequency_cm-1": 644, "symmetry": "A1", "allowed_in": "Raman and infrared", "gruneisen_parameter": 2.11, "slope_cm-1_per_GPa": 11.9, "kinetic_energy_and_motion": "O 93%; stretches In–O"}, {"frequency_cm-1": 651, "symmetry": "B1", "allowed_in": "Raman and infrared", "gruneisen_parameter": 2.09, "slope_cm-1_per_GPa": 11.9, "kinetic_energy_and_motion": "O 93%; stretches In–O"}, {"frequency_cm-1": 710, "symmetry": "B2", "allowed_in": "Raman and infrared", "gruneisen_parameter": 1.72, "slope_cm-1_per_GPa": 10.7, "kinetic_energy_and_motion": "O 95%; stretches In–O"}, {"frequency_cm-1": 727, "symmetry": "A2", "allowed_in": "Raman", "gruneisen_parameter": 1.64, "slope_cm-1_per_GPa": 10.5, "kinetic_energy_and_motion": "O 95%; stretches In–O"}, {"frequency_cm-1": 730, "symmetry": "B1", "allowed_in": "Raman and infrared", "gruneisen_parameter": 1.63, "slope_cm-1_per_GPa": 10.4, "kinetic_energy_and_motion": "O 100%; stretches In–O"}], "bulk_modulus_GPa": 114, "percent_change_of_axes_for_1_percent_of_volume": {"a": 0.33, "b": 0.33, "c": 0.33}}, "structure": {"cell": {"a": 11.88, "b": 21.009, "c": 5.822}, "sites": [["Ba", "8c", 0.1234, 0.3362, 0], ["Ba", "8c", 0.1313, 0.1559, 0.007], ["In", "8c", 0.1061, 0.4523, 0.5023], ["In", "8c", 0.124, 0.2471, 0.5014], ["In", "8c", 0.1284, 0.0368, 0.5635], ["O", "4a", 0, 0, 0.2895], ["O", "8c", 0.0035, 0.2404, 0.7581], ["O", "8c", 0.0774, 0.4545, 0.8696], ["O", "8c", 0.117, 0.3547, 0.4813], ["O", "8c", 0.1322, 0.1319, 0.4981], ["O", "8c", 0.2195, 0.0351, 0.8968], ["O", "8c", 0.2492, 0.2472, 0.2497]], "relaxed_in": "r²SCAN", "starting_structure": "a calculated one from the Materials Project"}, "ground_state": {"method": "r²SCAN", "program": "dft", "energy_above_hull_meV_per_atom": 32, "magnetic_order": "none"}, "notes_on_the_results": {"notes": ["A separate calculation of its harmonic spectrum, by frozen waves, found no imaginary mode at its own wavevectors."]}, "run_times": {"this_property": ["r²SCAN relaxation in a fixed cell, 8 runs (46 atoms, 64 k-points): from 74 s (4 steps) to 2.8 min (6 steps) on 16 vCPUs (AMD EPYC), summing to 14 min.", "r²SCAN DFPT Γ-point phonons with their ground state, 4 runs (46 atoms): from 15 min (40 k-points) to 2.0 h (135 k-points) on 16 vCPUs, summing to 4.4 h.", "Together these used 74 vCPU-hours."]}}